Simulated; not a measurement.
{"formula": "CaAl2Si2O7(OH)2·H2O", "space_group": "Cmcm", "property": "relaxed structure and ground state", "method": {"name": "B3LYP", "program": "dft", "in_general": "The crystal is relaxed with density functional theory in a plane-wave PAW code, using B3LYP, a hybrid functional that was fitted to molecules, with a fifth of exact exchange, with spin. DFT starts from a learned potential's guess (PET-MAD or PET-OMat) where that lies near the starting structure, and from the starting structure too where the guess goes far. A few collinear magnetic orders are tried wherever a moment survives, and the relaxation keeps the starting symmetry unless such an order lowers it. All this is at 0 K, for perfectly ordered crystals, without zero-point energy, spin–orbit coupling, a Hubbard U or long-range dispersion forces. Here r²SCAN relaxes each crystal first and searches its magnetic orders. B3LYP then relaxes it again on a coarser k-mesh, and its energy is corrected to the usual mesh by the change that r²SCAN shows between the two. In HSE06, where we tested it, that leaves an error of about 2 meV per atom in an insulator, and up to 20 in a metal. Where both functionals give a crystal no moments and a gap of over 0.15 eV, and r²SCAN shows that the coarser mesh displaces its structure, that is corrected in the same way."}, "structure": {"cell": {"a": 5.878, "b": 8.902, "c": 13.208}, "sites": [["Ca", "4c", 0, 0.1637, 0.25], ["Al", "8d", 0.25, 0.25, 0], ["H", "8f", 0, 0.0377, 0.563], ["H", "8f", 0, 0.1625, 0.6887], ["Si", "8f", 0, 0.4827, 0.6326], ["O", "4c", 0, 0.4523, 0.25], ["O", "4c", 0, 0.8972, 0.25], ["O", "8f", 0, 0.1443, 0.5515], ["O", "8f", 0, 0.3604, 0.0661], ["O", "16h", 0.227, 0.3824, 0.6147]], "relaxed_in": "B3LYP", "starting_structure": "a measured one from the Crystallography Open Database", "before_relaxation": {"space_group": "Cmcm", "cell": {"a": 5.85, "b": 8.79, "c": 13.122}, "sites": [["Ca", "4c", 0, 0.1667, 0.25], ["Al", "8d", 0.25, 0.25, 0], ["H", "8f", 0, 0.0383, 0.561], ["H", "8f", 0, 0.1623, 0.6886], ["Si", "8f", 0, 0.4807, 0.6328], ["O", "4c", 0, 0.4504, 0.25], ["O", "4c", 0, 0.8899, 0.25], ["O", "8f", 0, 0.1382, 0.5477], ["O", "8f", 0, 0.3629, 0.0648], ["O", "16h", 0.2273, 0.3785, 0.617]]}}, "values": {"volume_Å3_per_atom": 9.09, "density_g_per_cm3": 3.02, "formation_energy_eV_per_atom": -2.552, "band_gap_eV": 7.41, "least_direct_gap_eV": 7.41, "magnetic_order": "none"}, "measured": ["Measured at 295 K: a = 5.850 Å, b = 8.790 Å and c = 13.122 Å (Kolesov et al., European Journal of Mineralogy, 2007; COD 9010839). The relaxed volume is 2.4% larger. In the measured cell, the relaxed fractional coordinates put every atom within 0.08 Å of its measured place."], "notes_on_the_results": {"notes": ["Relaxed CaAl₂Si₂O₇(OH)₂·H₂O: space group Cmcm, 38 atoms in the primitive cell, 9.09 Å³ per atom, 3.02 g/cm³", "Neighbours: Ca has 8 O (6 at 2.37 to 2.57 and 2 at 2.99 Å) [2 more O at 3.49 Å]. Al has 6 O (2 at 1.87, 2 at 1.92 and 2 at 1.97 Å) [AlO₆ octahedron, angles 80 to 100°]. H1 has 1 O at 0.96 Å, and faces 1 O at 2.22 Å (O–H···O 128°). H2 has 1 O at 0.97 Å, and faces 1 O at 1.82 Å (O–H···O 142°). Si has 4 O (2 at 1.62 and 2 at 1.65 Å) [SiO₄ tetrahedron, angles 102 to 113°]. O1 has 2 Si at 1.65 Å (139° apart) and 1 Ca at 2.57 Å. O2 has 2 H at 0.97 Å (113° apart) and 1 Ca at 2.37 Å. O3 has 1 H at 0.96 Å and 2 Al at 1.87 Å (Al–O–Al 103°). O4 has 1 Si at 1.65 Å, 2 Al at 1.97 Å and 1 Ca at 2.99 Å. O5 has 1 Si at 1.62 Å, 1 Al at 1.92 Å (Si–O–Al 121°) and 1 Ca at 2.44 Å. The shortest Al–Al distance is 2.94 Å, Al–Si 3.08 Å, Si–Si 3.10 Å, Ca–Si 3.51 Å and Ca–Al 3.69 Å.", "Formation energy: −2.552 eV per atom, from fcc Ca (space group Fm-3m), fcc Al (space group Fm-3m), H₂ molecules, Si (space group Fd-3m) and O₂ molecules.", "Magnetism: no moments.", "r²SCAN had relaxed the crystal to 8.88 Å³ per atom.", "Band gap (B3LYP): 7.41 eV, direct, at Γ. On this structure r²SCAN's gap is 5.92 eV, and direct."]}, "run_times": {"this_calculation": ["The learned potential PET-MAD, first guess at the structure, which DFT may not use (38 atoms): 12 s on 4 vCPUs (Intel Xeon).", "r²SCAN single point, 2 runs (38 atoms): 6 s (12 k-points) and 21 s (30 k-points, spin-polarised) on 4 vCPUs (AMD EPYC).", "r²SCAN single point, 2 runs (38 atoms, 147 k-points): 13 to 25 s each on 16 vCPUs (AMD EPYC).", "r²SCAN relaxation (38 atoms, 30 k-points, 5 steps): 7 s on 16 vCPUs (AMD EPYC).", "B3LYP relaxation (38 atoms, 12 k-points, 6 steps): 53 s on 16 vCPUs (Intel Xeon).", "r²SCAN single point with band energies (38 atoms, 24 k-points, bands at 58 k-points): 11 s on 16 vCPUs (AMD EPYC).", "r²SCAN single point with band energies (38 atoms, 24 k-points, bands at 4 k-points): 8 s on 4 vCPUs (AMD EPYC).", "B3LYP single point (38 atoms, 32 k-points): 21 s on 16 vCPUs (AMD EPYC).", "Together these used 38 vCPU-minutes."]}}